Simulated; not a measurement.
{"formula": "Ca2Pd5Sb2", "space_group": "P4/mmm", "property": "relaxed structure and formation energy", "method": {"name": "r²SCAN", "program": "dft", "known_error": "On compounds other than oxides and halides in our tests, it missed measured formation enthalpies by 0.06 eV per atom and volumes by 1.6% on average. Its competing phases and elements may have used any of our builds. Put on one zero, their energies agreed within 0.13 meV per atom in nine of ten, but about one magnetic run in fifty ended in another state."}, "notes": ["A learned potential took the relaxation's first steps, and DFT finished it. No distortion of lower symmetry was looked for, except any that an order of spins or orbitals brings, so the crystal may be unstable against one.", "The values with spin–orbit coupling rest on a further run, with no atom moved. All the others leave it out.", "The hull is built from a list of measured and predicted phases of these elements, in the same method. Most of those were relaxed by a learned potential and then loosely by DFT, which in a few left the potential's cell as it was.", "In our tests the cohesive energies of 22 transition metals missed by 0.4 eV per atom on average, and a compound carries its elements' errors in proportion.", "The states at the Fermi level are averaged over about 0.1 eV.", "A label such as Ca1 counts that element's sites, in the structure's order.", "The formation energy is relative to fcc Ca, fcc Pd (ferromagnetic in r²SCAN, unlike the real metal; the moments lower that metal by about 10 meV per Pd atom) and rhombohedral Sb.", "Our list of phases has no other structure of this formula, so none was compared."], "values": {"formation_energy_eV_per_atom": -0.677, "energy_above_hull_meV_per_atom": 98, "cohesive_energy_eV_per_atom": 3.98, "band_gap_eV": 0.0, "states_at_fermi_level_per_eV_per_atom": 0.34, "unenhanced_sommerfeld_coefficient_mJ_per_K2_per_mol_of_atoms": 0.81, "density_g_per_cm3": 7.7, "volume_Å3_per_atom": 20.51, "magnetic_order": "none", "formation_energy_with_spin_orbit_eV_per_atom": -0.67, "band_gap_with_spin_orbit_eV": 0.0, "states_at_fermi_level_with_spin_orbit_per_eV_per_atom": 0.34, "dimensions_of_bonding": 3, "is_polar": false, "nearest_neighbours_Å": {"Pd–Sb": 2.58, "Ca–Pd": 2.89, "Pd–Pd": 2.89}, "neighbours": {"Ca1": "12 Pd (8 at 2.89 and 4 at 3.26 Å) [distorted cuboctahedron]", "Ca2": "8 Pd at 3.47 Å and 8 Sb at 3.56 Å", "Pd1": "8 Pd at 2.89 Å, 2 Sb at 2.91 Å and 4 Ca at 3.26 Å", "Pd2": "2 Sb at 2.58 Å (127° apart), 4 Ca (2 at 2.89 and 2 at 3.47 Å) and 6 Pd (2 at 2.89 and 4 at 3.26 Å)", "Sb": "5 Pd (4 at 2.58 and 1 at 2.91 Å), 1 Sb at 2.87 Å and 4 Ca at 3.56 Å"}, "lowest_mixture_of_other_formulas": [{"formula": "CaPd2Sb", "space_group": "Pnma", "share_of_atoms": 0.622, "formation_energy_eV_per_atom": -0.836, "structure_is_from": "Alexandria"}, {"formula": "Ca2Pd9Sb3", "space_group": "Cmcm", "share_of_atoms": 0.311, "formation_energy_eV_per_atom": -0.666, "structure_is_by_analogy": true}, {"formula": "CaPd2", "space_group": "Fd-3m", "share_of_atoms": 0.067, "formation_energy_eV_per_atom": -0.716, "structure_is_from": "the Materials Project"}], "energy_above_that_mixture_meV_per_atom": 98}, "structure": {"cell": {"a": 4.608, "c": 8.69}, "sites": [["Ca", "1a", 0, 0, 0], ["Ca", "1b", 0, 0, 0.5], ["Pd", "1c", 0.5, 0.5, 0], ["Pd", "4i", 0, 0.5, 0.2016], ["Sb", "2h", 0.5, 0.5, 0.3347]], "relaxed_in": "r²SCAN", "before_relaxation": {"source": "a calculated one from the Alexandria database", "space_group": "P4/mmm", "cell": {"a": 4.701, "c": 8.575}, "sites": [["Ca", "1a", 0, 0, 0], ["Ca", "1b", 0, 0, 0.5], ["Pd", "1c", 0.5, 0.5, 0], ["Pd", "4i", 0, 0.5, 0.2045], ["Sb", "2h", 0.5, 0.5, 0.3326]]}}, "notes_on_the_results": {"notes": ["No lower state came from starting with parallel spins."]}, "run_times": {"relaxation_and_ground_state": ["The learned potential PET-MAD, first guess at the structure, which DFT may not use (9 atoms): 11 s on 4 vCPUs (AMD EPYC).", "r²SCAN single point, 5 runs (9 atoms): from 13 s (192 k-points, light settings) to 22 s (192 k-points, spin-polarised, light settings) on 4 vCPUs (Intel Xeon), summing to 92 s.", "r²SCAN relaxation (9 atoms, 192 k-points, 5 steps): 26 s on 4 vCPUs (Intel Xeon).", "r²SCAN relaxation (9 atoms, 486 k-points, 5 steps): 25 s on 16 vCPUs (Intel Xeon).", "r²SCAN single point with band energies (9 atoms, 216 k-points, bands at 126 k-points): 15 s on 16 vCPUs (Intel Xeon).", "r²SCAN single point with density of states (9 atoms, 128 k-points, 1,024-point k-mesh for the density of states): 22 s on 4 vCPUs (Intel Xeon).", "r²SCAN+SOC single point with density of states (9 atoms, 128 k-points, 1,024-point k-mesh for the density of states): 15 s on 16 vCPUs (AMD EPYC).", "Together these used 25 vCPU-minutes."]}}